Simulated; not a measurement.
{"material": "amorphous SiO₂/largely crystalline HfO₂ with an oxide layer of 75% La and 25% Zr", "family": "dipole layers between amorphous silica and largely crystalline hafnia", "design": {"dopant": "La", "codopant": "Zr", "share": 25}, "added_cations_1e14_per_cm2": {"La": 5.44, "Zr": 1.81}, "method": "Learned potentials made this structure. NEP89 quenched the two films, and PET-MAD relaxed them, and then, with every mass set to 25 u, melted the middle of the stack at 5000 K, held it at 3200 K for 4.5 ps, cooled it to 1400 K in 9 ps and then to 100 K, and relaxed it. r²SCAN at 500 eV (PAW, Γ point, dipole correction) then relaxed it for up to 12 steps, towards 0.12 eV/Å. Atoms tagged 0 stayed where the potentials put them, and those tagged 2 moved as one body. The undoped stacks' and crystalline oxides' values were calculated beforehand in the DFT code, with the same PAW files. A threshold shift is the vacuum step of a blank, which is the same stack with a layer of HfO₂, less this stack's.", "check_against_measurements": "This method missed its check: for six elements, differences between mean shifts were 0.32 V off, where 0.25 was allowed and predicting no change gives 0.44. That supports a large change's direction, and not its size. The other quantities are unchecked. No measured shift was compared for Zr.", "limits": "There is no silicon channel, gate metal or fixed charge, and the layer was put at the interface by hand. The potentials have no explicit long-range electrostatics. PET-MAD's energies favour large dipoles more than r²SCAN's do, so it probably exaggerates differences between layers. The slab's free faces can set its gap. The melt's height is fixed by an assumed volume for each oxide, which the added thickness mostly repeats.", "note": "This is one small glass. Its step scatters from glass to glass by 0.6 to 1.2 V, depending on the layer, so only the mean of many is a prediction. A state's shares are as the DFT code divides it among the atoms, and another division would give other shares.", "zero_of_the_shifts": "The blank only adds HfO₂ to HfO₂, which should shift nothing, yet its vacuum step lies 0.26 ± 0.05 V from that of the stack with no layer, for an unknown cause. So the zero of these shifts is unsure by about that much, and those from the blank were mostly more negative than the measured ones.", "threshold_shift_of_all_cells_V": {"mean": -0.582, "standard_error": 0.071, "cells": 128, "mean_from_the_stack_with_no_layer": -0.317}, "r2SCAN": {"vacuum_step_hafnia_less_silica_eV": -0.476, "slab_gap_eV": 2.916, "highest_filled_state_shares": {"O": 0.95, "Si": 0.0, "Hf": 0.05, "La": 0.0, "Zr": 0.0}, "lowest_empty_state_shares": {"O": 0.31, "Si": 0.04, "Hf": 0.0, "La": 0.02, "Zr": 0.64}, "threshold_shift_V": -1.365, "largest_force_left_eV_per_angstrom": 0.115, "dopants": {"La": {"effective_coordination_number": 5.83, "oxygen_bond_angstrom": 2.469, "share_of_its_oxygens_on_Si": 0.33, "share_of_its_oxygens_on_Hf": 0.73}, "Zr": {"effective_coordination_number": 5.26, "oxygen_bond_angstrom": 2.087, "share_of_its_oxygens_on_Si": 0.83, "share_of_its_oxygens_on_Hf": 0.25}}, "Si_O_Si_bridges": 40, "oxygens_on_one_Si": 16, "O_O_bonds": 0}, "structure_from_the_learned_potentials": {"cell_angstrom": [10.5, 10.5, 30.0], "elements": "O Si O Si O O Si Si O Si O Si O O O O Si O O O O Si Si O O O Si O O O O O Si O O O O Si O O O O Si O O Si Si Si O O O Si O O Si O O O O O O Si Si O O O O O Si Si Si Si O Hf O O Hf O O O Hf Hf O O O Hf O Hf O Hf O O Hf O O O O Hf O O O O O Hf Hf O O Hf Hf O O Hf Hf O Hf O O Hf O O O O O O O O Hf O Hf O Hf O O O O O O Hf O O O Hf Hf Hf O La O O La Zr La O La O O La O Zr O O O La O O O", "tags": "001110000111110001010111100110010101011101101011111100110110000000000011112222222112121111212222121111112121222222222121111222211122121211112111111111111111111111111", "positions_angstrom": [[10.264, 2.8, 5.671], [2.263, 7.018, 7.215], [4.334, 10.349, 15.845], [7.182, 0.149, 12.34], [2.84, 4.702, 9.647], [3.798, 2.827, 8.46], [10.419, 5.594, 7.71], [8.931, 3.667, 6.179], [3.517, 6.931, 6.212], [3.947, 8.155, 11.553], [3.87, 0.519, 10.258], [3.693, 3.384, 9.954], [10.214, 5.399, 12.962], [7.477, 9.06, 12.226], [2.628, 7.058, 8.795], [5.298, 7.05, 8.036], [6.586, 6.3, 8.628], [8.552, 0.973, 12.303], [7.691, 7.498, 8.693], [9.158, 6.802, 11.114], [1.378, 5.684, 7.032], [10.384, 4.013, 13.809], [2.833, 1.118, 11.418], [9.201, 2.493, 10.197], [1.35, 0.499, 11.137], [4.754, 1.205, 6.519], [3.985, 2.627, 6.856], [5.104, 3.552, 10.644], [4.034, 3.377, 13.767], [5.816, 10.239, 8.489], [1.142, 0.468, 6.301], [3.74, 6.567, 11.207], [9.658, 3.0, 8.741], [3.407, 0.759, 12.861], [2.437, 2.69, 6.307], [1.365, 3.874, 14.494], [10.167, 6.987, 8.487], [9.127, 6.554, 12.812], [5.21, 8.745, 10.573], [6.312, 0.346, 13.702], [7.506, 3.908, 5.393], [2.588, 8.817, 10.939], [5.301, 10.346, 10.031], [3.308, 9.922, 7.611], [10.222, 2.846, 12.699], [5.055, 7.336, 6.449], [1.296, 9.649, 10.287], [10.405, 7.186, 10.095], [6.349, 6.011, 10.235], [4.76, 7.654, 16.64], [10.496, 8.728, 10.557], [2.947, 3.742, 14.94], [1.452, 8.335, 6.707], [1.031, 9.946, 8.707], [2.6, 6.164, 10.118], [2.693, 2.65, 11.009], [5.306, 8.948, 6.225], [1.117, 6.347, 10.718], [7.489, 6.494, 12.823], [5.923, 6.235, 5.583], [10.247, 4.506, 8.893], [1.723, 9.815, 7.286], [6.281, 4.722, 6.154], [6.855, 5.044, 7.644], [4.933, 3.802, 6.226], [8.547, 2.899, 7.562], [9.44, 5.187, 6.489], [0.447, 2.175, 8.156], [0.943, 2.064, 6.586], [4.836, 10.209, 7.183], [9.522, 7.842, 15.465], [8.893, 2.497, 11.812], [5.33, 8.44, 19.364], [2.427, 0.653, 20.142], [0.661, 6.375, 24.543], [0.656, 8.817, 24.605], [9.41, 2.429, 24.182], [2.407, 6.424, 22.585], [4.156, 6.374, 24.542], [2.408, 1.177, 22.601], [2.407, 7.67, 24.174], [0.92, 6.214, 17.867], [2.678, 9.352, 18.779], [9.407, 9.149, 22.792], [6.005, 5.507, 15.315], [5.91, 2.429, 24.183], [4.052, 10.324, 21.017], [7.228, 9.222, 19.358], [6.664, 5.134, 17.842], [2.62, 4.388, 19.813], [5.904, 6.428, 22.584], [6.502, 2.435, 18.434], [0.66, 5.012, 23.067], [2.408, 3.895, 22.785], [7.658, 8.817, 24.607], [0.658, 3.574, 24.601], [7.526, 10.41, 20.946], [9.408, 7.673, 24.175], [4.296, 0.86, 18.585], [0.374, 7.387, 16.294], [8.885, 0.08, 18.752], [3.185, 2.393, 15.882], [8.652, 3.319, 17.218], [9.596, 6.365, 20.377], [4.158, 10.264, 23.083], [0.581, 0.12, 20.871], [9.41, 6.425, 22.588], [0.189, 2.696, 17.671], [7.659, 10.265, 23.085], [5.909, 3.9, 22.788], [7.659, 1.132, 24.56], [2.408, 2.427, 24.183], [0.658, 10.264, 23.084], [9.412, 3.895, 22.783], [7.661, 5.011, 23.064], [0.661, 1.13, 24.559], [4.156, 8.815, 24.603], [9.193, 1.144, 20.5], [4.159, 1.129, 24.558], [4.194, 3.984, 18.269], [3.976, 5.278, 20.899], [6.538, 9.848, 17.517], [3.037, 2.544, 20.343], [5.909, 9.153, 22.795], [7.662, 3.574, 24.598], [5.908, 1.181, 22.601], [5.907, 7.671, 24.174], [1.452, 4.233, 17.944], [7.762, 4.95, 16.132], [1.358, 1.269, 18.488], [4.158, 5.011, 23.066], [2.407, 9.15, 22.792], [8.017, 5.149, 20.736], [9.409, 1.176, 22.602], [8.443, 7.824, 19.709], [7.656, 6.377, 24.538], [7.698, 2.531, 20.69], [4.749, 2.325, 17.365], [0.879, 5.152, 20.779], [9.589, 5.45, 18.51], [4.157, 3.572, 24.599], [7.964, 3.862, 19.141], [4.679, 5.682, 17.126], [4.49, 9.436, 17.717], [9.635, 7.723, 13.824], [0.389, 9.753, 17.739], [5.942, 2.244, 15.723], [10.232, 1.213, 16.451], [3.371, 7.657, 20.5], [7.28, 7.7, 10.758], [7.941, 1.001, 16.456], [7.679, 3.467, 12.195], [5.792, 4.587, 12.437], [6.397, 0.553, 10.958], [8.283, 6.848, 15.847], [6.068, 7.997, 14.714], [3.338, 5.07, 15.781], [4.549, 1.257, 14.448], [9.187, 4.132, 14.886], [9.134, 9.312, 15.94], [0.633, 7.496, 19.31], [5.466, 1.991, 20.56], [2.966, 6.28, 18.486], [4.507, 8.184, 13.043], [9.812, 2.772, 19.457]]}, "structure_after_r2SCAN": {"cell_angstrom": [10.5, 10.5, 30.0], "elements": "O Si O Si O O Si Si O Si O Si O O O O Si O O O O Si Si O O O Si O O O O O Si O O O O Si O O O O Si O O Si Si Si O O O Si O O Si O O O O O O Si Si O O O O O Si Si Si Si O Hf O O Hf O O O Hf Hf O O O Hf O Hf O Hf O O Hf O O O O Hf O O O O O Hf Hf O O Hf Hf O O Hf Hf O Hf O O Hf O O O O O O O O Hf O Hf O Hf O O O O O O Hf O O O Hf Hf Hf O La O O La Zr La O La O O La O Zr O O O La O O O", "tags": "001110000111110001010111100110010101011101101011111100110110000000000011112222222112121111212222121111112121222222222121111222211122121211112111111111111111111111111", "positions_angstrom": [[10.264, 2.8, 5.671], [2.263, 7.018, 7.215], [4.201, 10.518, 15.638], [7.133, 0.184, 12.306], [2.846, 4.737, 9.628], [3.798, 2.827, 8.46], [10.419, 5.594, 7.71], [8.931, 3.667, 6.179], [3.517, 6.931, 6.212], [3.911, 8.2, 11.549], [3.789, 0.527, 10.146], [3.672, 3.406, 9.942], [10.177, 5.407, 12.784], [7.416, 9.1, 12.194], [2.628, 7.058, 8.795], [5.298, 7.05, 8.036], [6.586, 6.3, 8.628], [8.515, 0.977, 12.249], [7.691, 7.498, 8.693], [9.111, 6.797, 11.005], [1.378, 5.684, 7.032], [10.32, 4.055, 13.672], [2.764, 1.138, 11.31], [9.148, 2.478, 10.16], [1.274, 0.52, 11.106], [4.754, 1.205, 6.519], [3.985, 2.627, 6.856], [5.061, 3.55, 10.66], [3.898, 3.474, 13.543], [5.816, 10.239, 8.489], [1.142, 0.468, 6.301], [3.721, 6.604, 11.221], [9.658, 3.0, 8.741], [3.39, 0.756, 12.718], [2.437, 2.69, 6.307], [1.274, 3.961, 14.383], [10.167, 6.987, 8.487], [9.103, 6.57, 12.687], [5.151, 8.77, 10.532], [6.317, 0.399, 13.695], [7.506, 3.908, 5.393], [2.538, 8.836, 10.945], [5.236, 10.367, 10.007], [3.308, 9.922, 7.611], [10.189, 2.842, 12.621], [5.055, 7.336, 6.449], [1.252, 9.654, 10.289], [10.396, 7.2, 10.076], [6.321, 6.026, 10.223], [4.638, 7.788, 16.405], [10.452, 8.739, 10.545], [2.865, 3.856, 14.746], [1.452, 8.335, 6.707], [1.031, 9.946, 8.707], [2.593, 6.184, 10.128], [2.61, 2.666, 10.919], [5.306, 8.948, 6.225], [1.106, 6.373, 10.713], [7.469, 6.555, 12.715], [5.923, 6.235, 5.583], [10.247, 4.506, 8.893], [1.723, 9.815, 7.286], [6.281, 4.722, 6.154], [6.855, 5.044, 7.644], [4.933, 3.802, 6.226], [8.547, 2.899, 7.562], [9.44, 5.187, 6.489], [0.447, 2.175, 8.156], [0.943, 2.064, 6.586], [4.836, 10.209, 7.183], [9.465, 7.963, 15.208], [8.843, 2.502, 11.768], [5.238, 8.592, 19.074], [2.308, 0.778, 19.847], [0.544, 6.488, 24.227], [0.539, 8.93, 24.288], [9.294, 2.542, 23.865], [2.29, 6.537, 22.268], [4.04, 6.487, 24.225], [2.291, 1.29, 22.284], [2.29, 7.783, 23.857], [0.816, 6.343, 17.603], [2.545, 9.476, 18.49], [9.29, 9.262, 22.475], [5.944, 5.637, 15.092], [5.793, 2.542, 23.866], [3.924, 10.441, 20.71], [7.139, 9.361, 19.003], [6.557, 5.264, 17.617], [2.488, 4.508, 19.516], [5.788, 6.541, 22.267], [6.388, 2.57, 18.207], [0.543, 5.124, 22.75], [2.291, 4.008, 22.468], [7.542, 8.93, 24.29], [0.542, 3.686, 24.284], [7.43, 10.502, 20.626], [9.291, 7.786, 23.858], [4.198, 0.986, 18.325], [0.31, 7.587, 16.072], [8.744, 0.233, 18.415], [3.107, 2.514, 15.679], [8.524, 3.396, 16.976], [9.471, 6.502, 20.073], [4.041, 10.376, 22.766], [0.453, 0.226, 20.542], [9.294, 6.538, 22.271], [0.078, 2.812, 17.36], [7.542, 10.378, 22.768], [5.793, 4.012, 22.471], [7.543, 1.244, 24.243], [2.292, 2.539, 23.866], [0.541, 10.376, 22.767], [9.295, 4.008, 22.466], [7.545, 5.124, 22.747], [0.545, 1.242, 24.243], [4.039, 8.928, 24.286], [9.075, 1.256, 20.2], [4.043, 1.242, 24.242], [4.083, 4.119, 17.998], [3.874, 5.37, 20.588], [6.428, 9.914, 17.126], [2.903, 2.668, 20.021], [5.792, 9.266, 22.478], [7.545, 3.687, 24.281], [5.792, 1.294, 22.284], [5.791, 7.784, 23.857], [1.337, 4.356, 17.647], [7.675, 5.061, 15.946], [1.243, 1.39, 18.178], [4.041, 5.124, 22.749], [2.29, 9.262, 22.475], [7.896, 5.292, 20.439], [9.292, 1.288, 22.285], [8.336, 7.948, 19.331], [7.54, 6.489, 24.221], [7.608, 2.655, 20.445], [4.671, 2.469, 17.136], [0.751, 5.276, 20.457], [9.474, 5.576, 18.195], [4.041, 3.685, 24.282], [7.875, 3.957, 18.899], [4.591, 5.822, 16.882], [4.354, 9.569, 17.472], [9.677, 7.781, 13.593], [0.266, 9.875, 17.481], [5.851, 2.456, 15.471], [10.137, 1.336, 16.128], [3.29, 7.768, 20.228], [7.244, 7.73, 10.736], [7.848, 1.119, 16.102], [7.64, 3.468, 12.174], [5.755, 4.655, 12.435], [6.286, 0.599, 10.969], [8.259, 6.937, 15.597], [6.107, 8.233, 14.672], [3.272, 5.206, 15.523], [4.476, 1.385, 14.27], [9.126, 4.234, 14.728], [8.962, 9.42, 15.599], [0.515, 7.625, 19.031], [5.334, 2.172, 20.301], [2.856, 6.406, 18.217], [4.502, 8.288, 13.012], [9.719, 2.873, 19.165]]}, "run_times": ["melt and quench of 2 cells with the learned potential PET-MAD, 64 runs (165 atoms): 2,070 to 5,464 s each on 4 vCPUs (AMD EPYC, Intel Xeon).", "r²SCAN relaxation, 128 runs (165 atoms): 116 to 907 s each on 16 vCPUs (AMD EPYC, Intel Xeon).", "HSE06 single point, 4 runs (165 atoms): 551 to 879 s each on 16 vCPUs (AMD EPYC, Intel Xeon)."]}